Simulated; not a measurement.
{"formula": "MgAl2O4", "space_group": "Fd-3m", "property": "relaxed structure and ground state", "method": {"name": "LDA", "program": "dft", "in_general": "The crystal is relaxed with density functional theory in a plane-wave PAW code, using LDA, the local density approximation, with spin. DFT starts from a learned potential's guess (PET-MAD or PET-OMat) where that lies near the starting structure, and from the starting structure too where the guess goes far. A few collinear magnetic orders are tried wherever a moment survives, and the relaxation keeps the starting symmetry unless such an order lowers it. All this is at 0 K, for perfectly ordered crystals, without zero-point energy, spin–orbit coupling, a Hubbard U or long-range dispersion forces.", "caveats": ["Its PAW files were made for PBE, and in tests two programs' LDA formation energies typically differed by 0.01 eV per atom, and by 0.02 in oxides."]}, "values": {"volume_Å3_per_atom": 9.22, "density_g_per_cm3": 3.66, "formation_energy_eV_per_atom": -3.347, "band_gap_eV": 5.52, "least_direct_gap_eV": 5.53, "magnetic_order": "none"}, "structure": {"origin_choice": 2, "cell": {"a": 8.023}, "sites": [["Mg", "8a", 0.125, 0.125, 0.125], ["Al", "16d", 0.5, 0.5, 0.5], ["O", "32e", 0.2635, 0.2635, 0.2635]], "relaxed_in": "LDA", "starting_structure": "a measured one from the Crystallography Open Database", "before_relaxation": {"space_group": "Fd-3m", "origin_choice": 2, "cell": {"a": 8.09}, "sites": [["Mg", "8a", 0.125, 0.125, 0.125], ["Al", "16d", 0.5, 0.5, 0.5], ["O", "32e", 0.2633, 0.2633, 0.2633]]}}, "measured": ["Measured at an unlisted temperature: a = 8.090 Å (Finger et al., Physics and Chemistry of Minerals, 1986; COD 9005807). The relaxed volume is 2.5% smaller. In the measured cell, the relaxed fractional coordinates put every atom within 0.01 Å of its measured place."], "notes_on_the_results": {"notes": ["Relaxed MgAl₂O₄: space group Fd-3m, 14 atoms in the primitive cell, 9.22 Å³ per atom, 3.66 g/cm³", "Neighbours: Mg has 4 O at 1.92 Å [MgO₄ tetrahedron]. Al has 6 O at 1.90 Å [AlO₆ octahedron, angles 83 to 97°]. O has 3 Al at 1.90 Å and 1 Mg at 1.92 Å. The shortest Al–Al distance is 2.84 Å, Mg–Al 3.33 Å and Mg–Mg 3.47 Å.", "Formation energy: −3.347 eV per atom, from hcp Mg (space group P6_3/mmc), fcc Al (space group Fm-3m) and O₂ molecules.", "Magnetism: no moments survive from a start with parallel spins.", "Band gap (LDA): 5.52 eV, indirect, from a point near k = (0.22, 0.22, 0) to Γ. At their nearest, the two edges' k-points lie 0.25 Å⁻¹ apart. The least direct gap is 5.53 eV, at Γ. Here k is in the reciprocal axes of the conventional cell."]}, "run_times": {"this_calculation": ["LDA single point, 2 runs (14 atoms): 2 s (7×7×7 k-mesh) and 3 s (4×4×4 k-mesh, spin-polarised) on 4 vCPUs (Intel Xeon).", "LDA relaxation (14 atoms, 4×4×4 k-mesh, 5 steps): 5 s on 4 vCPUs (Intel Xeon).", "LDA single point with band energies, 2 runs (14 atoms, 4×4×4 k-mesh): 2 s (bands at 11 k-points) and 11 s (bands at 33 k-points) on 4 vCPUs (Intel Xeon).", "Together these used 92 vCPU-seconds."]}}